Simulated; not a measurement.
{"formula": "Li2SrBr4", "space_group": "C2/m", "property": "relaxed structure and formation energy", "method": {"name": "r²SCAN+rVV10", "program": "dft"}, "notes": ["The hull is built from a list of measured and predicted phases of these elements, in the same method. Most of those were relaxed by a learned potential and then loosely by DFT, which in a few left the potential's cell as it was.", "A label such as Br1 counts that element's sites, in the structure's order.", "The formation energy is relative to bcc Li, fcc Sr (ferromagnetic in r²SCAN+rVV10, unlike the real metal; the moments lower that metal by about 8 meV per Sr atom) and solid Br₂.", "The gap of a halide in r²SCAN+rVV10 is typically 25 to 35% too narrow, by our tests."], "caution": "Some of these results are doubtful; see the notes after them.", "values": {"formation_energy_eV_per_atom": -1.983, "energy_above_hull_meV_per_atom": 53, "cohesive_energy_eV_per_atom": 3.57, "band_gap_eV": 5.19, "gap_is_direct": true, "least_direct_gap_eV": 5.19, "density_g_per_cm3": 3.36, "volume_Å3_per_atom": 29.76, "magnetic_order": "none", "dimensions_of_bonding": 3, "is_polar": false, "nearest_neighbours_Å": {"Li–Br": 2.47, "Sr–Br": 3.02}, "neighbours": {"Li": "4 Br (1 at 2.47 and 3 at 2.57 Å) [LiBr₄, with angles of 97, 109, 122 and 124°]", "Sr": "6 Br (4 at 3.02 and 2 at 3.06 Å) [SrBr₆ octahedron, angles 84 to 96°]", "Br1": "3 Li at 2.57 Å and 1 Sr at 3.06 Å", "Br2": "1 Li at 2.47 Å and 2 Sr at 3.02 Å"}, "shortest_distances_of_other_pairs_Å": {"Li–Li": 3.4}, "lowest_mixture_of_other_formulas": [{"formula": "LiSrBr3", "space_group": "Pnma", "share_of_atoms": 0.714, "formation_energy_eV_per_atom": -2.155, "structure_is_from": "our own calculations"}, {"formula": "LiBr", "space_group": "Fm-3m", "share_of_atoms": 0.286, "formation_energy_eV_per_atom": -1.736, "structure_is_from": "the Materials Project"}], "energy_above_that_mixture_meV_per_atom": 53}, "structure": {"cell": {"a": 13.768, "b": 4.494, "c": 6.94, "beta": 104}, "sites": [["Li", "4i", 0.3173, 0, 0.402], ["Sr", "2a", 0, 0, 0], ["Br", "4i", 0.1332, 0, 0.4232], ["Br", "4i", 0.3702, 0, 0.0858]], "relaxed_in": "r²SCAN+rVV10", "before_relaxation": {"source": "a calculated one from the Alexandria database", "space_group": "C2/m", "cell": {"a": 14.09, "b": 4.536, "c": 7.243, "beta": 103.12}, "sites": [["Li", "4i", 0.3237, 0, 0.4188], ["Sr", "2a", 0, 0, 0], ["Br", "4i", 0.1376, 0, 0.4032], ["Br", "4i", 0.38, 0, 0.1134]]}}, "notes_on_the_results": {"notes": ["DFT reaches this structure both by itself and after a learned potential has taken the relaxation's first steps. No distortion of lower symmetry was looked for, except any that an order of spins or orbitals brings, so the crystal may be unstable against one.", "Through its 4 Br, Li shares edges with 2 Li, and corners with 2 Li (Li–Br–Li 122°) and 5 Sr. Through its 6 Br, Sr shares edges with 2 Sr, and corners with 10 Li.", "Learned potentials relaxed some other structures of this formula and put them higher, and DFT didn't calculate them, so one may still be lower.", "No moments survive from a start with parallel spins.", "The band gap is direct, at Γ."], "on_the_method": {"known_error": "On compounds with a large volume per atom in our tests, it missed measured formation enthalpies by 0.06 eV per atom and volumes by 1.7% on average. Its competing phases and elements may have used any of our builds. Put on one zero, their energies agreed within 0.13 meV per atom in nine of ten, but about one magnetic run in fifty ended in another state."}}, "run_times": {"relaxation_and_ground_state": ["The learned potential PET-MAD, first guess at the structure, which DFT may not use (7 atoms): 13 s on 4 vCPUs (AMD EPYC).", "r²SCAN+rVV10 single point, 3 runs (7 atoms): from 5 s to 15 s (both of those: 50 k-points, spin-polarised) on 4 vCPUs (Intel Xeon), summing to 31 s.", "r²SCAN+rVV10 relaxation, 2 runs (7 atoms, 5 steps): 6 s (36 k-points) and 7 s (50 k-points) on 4 vCPUs.", "r²SCAN+rVV10 single point with band energies, 2 runs (7 atoms, 50 k-points): 5 s (bands at 5 k-points) and 10 s (bands at 97 k-points) on 4 vCPUs.", "Together these used 4.8 vCPU-minutes."]}}